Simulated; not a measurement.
{"formula": "Rb5GaCl6", "space_group": "C2/m", "property": "effective masses", "method": {"name": "r²SCAN+rVV10 without spin–orbit coupling or phonons, as the bare bands' conductivity masses, averaged over each edge's carriers at 300 K", "program": "The DFT code and BoltzTraP2 26.3.1", "known_error": "We have no test on bands as narrow as its holes', whose masses depend strongly on the functional, and whose real carriers often hop as small polarons, while in our tests the electrons' masses of 12 semiconductors were 8% off HSE06's."}, "notes": ["A carrier's mass is the harmonic mean over directions.", "The distance to the next band is the least at one k-point, among the states within 0.1 eV of the edge.", "Coordinates of k are in the reciprocal axes of the conventional cell.", "The remaining notes are on the crystal's structure and ground state.", "The gap of a halide in r²SCAN+rVV10 is typically 25 to 35% too narrow, by our tests."], "structure": {"cell": {"a": 7.908, "b": 13.697, "c": 7.904, "beta": 109.5}, "sites": [["Rb", "2a", 0, 0, 0], ["Rb", "4g", 0, 0.3316, 0], ["Rb", "4h", 0, 0.1663, 0.5], ["Ga", "2d", 0, 0.5, 0.5], ["Cl", "4i", 0.2613, 0, 0.7427], ["Cl", "8j", 0.241, 0.3397, 0.7424]], "relaxed_in": "r²SCAN+rVV10", "starting_structure": "a calculated one from the Alexandria database"}, "values": {"electron_mass_mₑ": 1.3, "electron_masses_by_direction_mₑ": {"at 4° from a": 1.1, "along b": 1.2, "at 4° from the normal to the ab plane": 2.3}, "electron_density_of_states_mass_mₑ": 1.3, "effective_density_of_conduction_states_at_300_K_per_cm3": 3.8e+19, "conduction_bottom_at": "zone-boundary point k = (0, 0, 0.5)", "distance_to_the_next_conduction_band_eV": 0.32, "hole_mass_mₑ": 9.1, "hole_masses_by_direction_mₑ": {"at 13° from [10−1]": 5.6, "at 13° from [101]": 7.9, "along b": 39}, "hole_density_of_states_mass_mₑ": 11, "effective_density_of_valence_states_at_300_K_per_cm3": 9.1e+20, "valence_top_at": "zone-boundary point k = (0, 0, 0.5)", "distance_to_the_next_valence_band_eV": 1.1}, "ground_state": {"method": "r²SCAN+rVV10", "program": "dft", "energy_above_hull_meV_per_atom": 73, "magnetic_order": "none"}, "run_times": {"this_property": ["r²SCAN+rVV10 single point with band energies, 5 runs (12 atoms, 3×3×3 k-mesh): from 9 s (bands at 122 k-points) to 23 s (bands at 320 k-points) on 16 vCPUs (Intel Xeon), summing to 89 s.", "BoltzTraP2, band interpolation and Boltzmann transport (12 atoms, 4 bands, 410 irreducible k-points): 4 s on 4 vCPUs (AMD EPYC).", "Together these used 24 vCPU-minutes."]}}